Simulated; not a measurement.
{"formula": "K6Br5", "space_group": "C2/m", "property": "electric field gradients and quadrupole couplings", "method": {"name": "r²SCAN+rVV10", "program": "dft", "known_error": "In our tests on 74 crystals, none a known magnet or with a U, 83 quadrupole couplings lay typically 10% from the measured ones, but small ones can be far off, and in four salts with nearly degenerate d orbitals Fe's Mössbauer splittings were mostly 1.6 to 3 times too large."}, "notes": ["The gradients are for atoms at rest. Vzz is the tensor's principal value of largest size. A coupling is the size of eQVzz/h, for the isotope's tabulated quadrupole moment Q (Stone, IAEA, INDC(NDS)-0833, 2021). A site's number counts its element's sites in the structure's order.", "The gradients are those of the magnetic state, whose order, uneven filling of the orbitals or slight distortion can give a site a gradient or an asymmetry that the structure's symmetry forbids. Where it makes a site's atoms differ, the largest is given. An NQR line leaves out the hyperfine field of that order, which would split it.", "The remaining notes are on the crystal's structure and ground state.", "r²SCAN+rVV10 can choose the wrong magnetic order, or give one to a crystal that really has none."], "caution": "The crystal's structure or ground state is in some doubt; see the notes after the results.", "values": {"sites": {"K1": {"Vzz_1e21_V_per_m2": 0.66, "asymmetry": 0.04, "isotope": "39K", "quadrupole_coupling_size_MHz": 0.965, "highest_NQR_line_MHz": 0.483}, "K2": {"Vzz_1e21_V_per_m2": 0.66, "asymmetry": 0.03, "isotope": "39K", "quadrupole_coupling_size_MHz": 0.961, "highest_NQR_line_MHz": 0.481}, "Br1": {"Vzz_1e21_V_per_m2": -0.36, "asymmetry": 0.8, "Vzz_axis": "along b", "isotope": "79Br", "quadrupole_coupling_size_MHz": 2.72, "highest_NQR_line_MHz": 1.5}, "Br2": {"Vzz_1e21_V_per_m2": -0.23, "asymmetry": 0.47, "Vzz_axis": "at 44° to its shortest bond (to K)", "isotope": "79Br", "quadrupole_coupling_size_MHz": 1.69, "highest_NQR_line_MHz": 0.877}, "Br3": {"Vzz_1e21_V_per_m2": -0.28, "asymmetry": 0.06, "Vzz_axis": "at 52° to its shortest bond (to K)", "isotope": "79Br", "quadrupole_coupling_size_MHz": 2.05, "highest_NQR_line_MHz": 1.03}}}, "structure": {"cell": {"a": 8.026, "b": 13.897, "c": 8.026, "beta": 109.5}, "sites": [["K", "4i", 0.2515, 0, 0.7501], ["K", "8j", 0.2514, 0.1658, 0.2514], ["Br", "2a", 0, 0, 0], ["Br", "4g", 0, 0.332, 0], ["Br", "4h", 0, 0.1664, 0.5]], "relaxed_in": "r²SCAN+rVV10", "starting_structure": "a calculated one from the Alexandria database"}, "ground_state": {"method": "r²SCAN+rVV10", "program": "dft", "energy_above_hull_meV_per_atom": 37, "magnetic_order": "ferromagnetic", "kind_of_order_is_decided_in_this_method": false}, "notes_on_the_results": {"notes": ["By Löwdin's projections, Br1's p orbital along the axis of Vzz holds 1.93 electrons, and the two across it 1.93 each on average; Br2's p orbital along the axis of Vzz holds 1.93 electrons, and the two across it 1.93 each on average; Br3's p orbital along the axis of Vzz holds 1.93 electrons, and the two across it 1.93 each on average. These counts move charge from anions to cations, so they compare only between sites with like neighbours, and to about 0.03 electron. In our tests an imbalance of under 0.2 electron followed the gradient poorly.", "The remaining notes are on the crystal's structure and ground state.", "The magnetic order is undecided, since a rougher run with opposed spins, which are slight within the atomic spheres, ended near or below parallel spins and wasn't followed up.", "In r²SCAN+rVV10, a gap as narrow as this crystal's is often half the real one, or less."]}, "run_times": {"this_property": ["r²SCAN+rVV10 single point with electric field gradients, 2 runs (11 atoms, spin-polarised): 56 s (6×6×6 k-mesh) and 94 s (8×8×8 k-mesh) on 16 vCPUs (Intel Xeon).", "r²SCAN+rVV10 single point (11 atoms, 6×6×6 k-mesh, spin-polarised): 71 s on 16 vCPUs (Intel Xeon).", "Together these used 59 vCPU-minutes."]}}